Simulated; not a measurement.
{"formula": "CaNi4Cu", "space_group": "F-43m", "property": "optical response and colour of a metal", "method": {"name": "r²SCAN", "program": "dft", "known_error": "In our tests on 21 metals, its reflectance near 633 nm missed the measured one by 4 percentage points in the median, but by 19 to 28 in copper, TiN and AuAl₂, and in an earlier test by 38 in VN."}, "notes": ["The spectrum is that of independent particles, without local fields or spin–orbit coupling. The free electrons' damping isn't calculated, but taken as 0.1 eV. The transitions between bands are smeared by 0.1 eV, and their lifetimes, which would smooth peaks and dips, are left out.", "A reflectance is a flat surface's at normal incidence, and the colour is that of its mirror reflection in daylight. They and ε are means over polarisations. The film is free-standing and has that mean ε, and the sunlight is AM1.5G. The sphere is far smaller than the wavelength, and a value for a range is a mean over photon energy.", "These are the figures of the magnetic order that is given, and can change much with that order. The plasma energy and colour can be far off if the moments are false.", "The lowest plasmon is taken as the first energy at which ε₁ rises through zero with an ε₂ under 2, or under 5 if that zero is sharp. The strongest peak of energy loss can lie far higher. Over 8 eV ε₁ often grazes zero, so the plasmon can be many eV wide, and another zero could have counted. Its energy hasn't been tested against measurement.", "The remaining notes are on the crystal's structure and ground state.", "r²SCAN can give a metal moments that are too large, or that the real one lacks, and can choose the wrong order."], "values": {"unscreened_plasma_energy_of_free_electrons_eV": 3.56, "lowest_plasmon_eV": 9.55, "interband_onset_eV": null, "reflectance_percent": {"450 nm": 60, "550 nm": 60, "633 nm": 60, "650 nm": 60}, "permittivity_at_633_nm": {"ε1": -5.7, "ε2": 21}, "interband_ε2": {"0.5 eV": 97, "0.75 eV": 60, "1 eV": 44, "1.25 eV": 32, "1.5 eV": 26, "2 eV": 20, "3 eV": 9.6, "5 eV": 5.3}, "plasmonic_quality_−ε1/ε2_at_633_nm": 0.28, "colour_CIELAB": {"L*": 82, "a*": -2, "b*": 0, "C*": 2}, "sunlight_absorbed_by_an_opaque_piece_percent": 36, "daylight_through_a_10_nm_film_percent": 22, "absorption_of_a_small_sphere_in_water_um2_per_um3": {"400 to 700 nm": 18, "700 to 1350 nm": 4.8}, "mean_interband_ε2_from_800_to_2500_nm": 47}, "structure": {"cell": {"a": 6.817}, "sites": [["Ca", "4a", 0, 0, 0], ["Ni", "16e", 0.6242, 0.6242, 0.6242], ["Cu", "4c", 0.25, 0.25, 0.25]], "relaxed_in": "r²SCAN", "starting_structure": "a calculated one from the Alexandria database"}, "ground_state": {"method": "r²SCAN", "program": "dft", "energy_above_hull_meV_per_atom": 120, "magnetic_order": "ferromagnetic"}, "notes_on_the_results": {"notes": ["With the transitions between bands, the lowest plasmon lies at 9.55 eV, where the mean ε₁ rises through zero and ε₂, with the free electrons' part, is 1.3.", "The mean ε₂ of the transitions between bands is already over 1 at 0.3 eV, the lowest energy that is looked at, so no onset is given. A clear window, in which it stays under 1 just above the plasmon, is looked for only where the plasmon lies under 5 eV.", "Between 0.5 and 5 eV, a small sphere of it in water absorbs with its most prominent peak at 3.76 eV, where its cross-section for each volume is 64 μm² per μm³ and ε is −2.2 + 6.0i. The sphere's plasmon needs ε₁ near −3.5 and a small ε₂.", "The remaining notes are on the crystal's structure and ground state.", "The crystal lies 120 meV per atom above another structure of this formula, one built by analogy with a form of LaNi₄Cu, in space group P-6m2."]}, "run_times": {"this_property": ["r²SCAN single point with independent-particle optics (6 atoms, 10×10×10 k-mesh, 103 bands, k·p interpolation between the k-points, spin-polarised): 96 s on 4 vCPUs (Intel Xeon)."]}}